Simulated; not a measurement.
{"formula": "C15H20N4", "space_group": "C2/m", "property": "refractive index and optical absorption", "method": {"name": "r²SCAN+rVV10 by independent particles, moved to HSE06's gap, without excitons, local fields, phonons or spin–orbit coupling", "program": "dft", "known_error": "In our tests on three crystals of molecules or rare-gas atoms the refractive index was 6 to 9% too high, partly because their relaxed cells are denser than the measured ones."}, "notes": ["The onsets rest on HSE06's gap, which is too narrow in such crystals, and leave out excitons, which lower a real edge and so take back much of that error, or reverse it. In our two tests, that gap lay 0.3 and 0.4 eV above the measured edge of absorption.", "Coordinates of k are in the reciprocal axes of the conventional cell.", "The remaining notes are on the crystal's structure and ground state.", "In a crystal of molecules, the gap in r²SCAN+rVV10 was typically 35 to 45% narrower than by G₀W₀ in our tests."], "caution": "Some of these results are doubtful; see the notes after them.", "structure": {"cell": {"a": 8.243, "b": 10.042, "c": 14.006, "beta": 97.66}, "sites": [["C", "4i", 0.081, 0, 0.1928], ["C", "8j", 0.0044, 0.1127, 0.2463], ["C", "8j", 0.0592, 0.0774, 0.3533], ["C", "8j", 0.1265, 0.4235, 0.6489], ["C", "8j", 0.18, 0.0774, 0.7701], ["C", "8j", 0.2165, 0.3758, 0.136], ["C", "8j", 0.2231, 0.0765, 0.9572], ["C", "8j", 0.2288, 0.1246, 0.4008], ["H", "4i", 0.0428, 0, 0.1158], ["H", "4i", 0.2137, 0, 0.2029], ["H", "8j", 0.0298, 0.1164, 0.6025], ["H", "8j", 0.0134, 0.3854, 0.6085], ["H", "8j", 0.0304, 0.2148, 0.2269], ["H", "8j", 0.1032, 0.1203, 0.9619], ["H", "8j", 0.1347, 0.3817, 0.7213], ["H", "8j", 0.1932, 0.3859, 0.9817], ["H", "8j", 0.2004, 0.268, 0.1354], ["H", "8j", 0.2398, 0.1164, 0.7108], ["H", "8j", 0.2314, 0.2321, 0.4115], ["N", "8j", 0.0533, 0.4378, 0.137], ["N", "8j", 0.2516, 0.0621, 0.4977]], "relaxed_in": "r²SCAN+rVV10", "starting_structure": "a measured one from the Crystallography Open Database"}, "values": {"refractive_index_at_long_wavelengths": 1.72, "electronic_permittivity": 2.95, "refractive_index_at_589_nm": 1.74, "refractive_index_at_589_nm_by_polarisation": {"at 34° from c": 1.71, "at 42° from a": 1.74, "along b": 1.77}, "birefringence_at_long_wavelengths": 0.059, "birefringence_at_589_nm": 0.059, "abbe_number": 45, "onset_of_direct_absorption_at_1_per_μm_eV": 3.75, "onset_above_band_gap_eV": 0.06, "onset_of_direct_absorption_at_10_per_μm_eV": 6.37, "direct_absorption_at_589_nm_per_μm": 0, "efficiency_of_an_ideal_solar_cell_0.5_μm_thick_by_direct_absorption_percent": 0.4}, "ground_state": {"method": "r²SCAN+rVV10", "program": "dft", "energy_above_hull_meV_per_atom": 217, "magnetic_order": "none"}, "notes_on_the_results": {"notes": ["Every transition is moved up by 1.34 eV, which makes the least direct gap 3.75 eV, as in HSE06. The band gap in HSE06 is 3.70 eV, and without phonons nothing is absorbed between the two.", "The transition across r²SCAN+rVV10's least direct gap, at a point near k = (0.4, 0.2, 0.25), is weak: its Kane energy 2|p|²/m is 0.05 eV, as a mean over polarisations. No transition at that point up to 3.0 eV higher has a mean Kane energy of 1 eV.", "Some polarisation reaches 1 per μm at 3.75 eV, but from 4.99 to 6.06 eV none does, and only at 6.18 eV do they all. The first polarisation lies at 7° from a and the last at 33° from c, 42° apart. In between, the strongest absorption falls back to 0.00 per μm, at 5.14 eV.", "Up to 11 eV, the mean ε₂, smoothed by 0.1 eV, has peaks of 0.42 at 4.3 eV and 1.9 at 7.9 eV.", "A weaker band lies below the main absorption, and the onset at 1 per μm may be either's."]}, "run_times": {"this_property": ["HSE06 single point with band energies (78 atoms, 18 k-points, bands at 7 k-points): 37 s on 32 vCPUs (Intel Xeon).", "r²SCAN+rVV10 single point with independent-particle optics (78 atoms, 30 k-points, 260 bands, k·p interpolation between the k-points): 59 s on 16 vCPUs (Intel Xeon).", "r²SCAN+rVV10 single point with independent-particle optics (78 atoms, 30 k-points, 1 k-point for the optics, 95 empty bands): 18 s on 16 vCPUs (AMD EPYC).", "Together these used 40 vCPU-minutes."]}}